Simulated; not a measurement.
{"formula": "CsAgGeF6", "space_group": "P312", "property": "electric field gradients and quadrupole couplings", "method": {"name": "r²SCAN", "program": "dft", "known_error": "In our tests on 74 crystals, 83 quadrupole couplings of various elements lay typically 10% from the measured ones, and within 25% four times in five, though small ones can be far off."}, "notes": ["The gradients are for atoms at rest. Vzz is the tensor's principal value of largest size. A coupling is the size of eQVzz/h, for the isotope's tabulated quadrupole moment Q (Stone, IAEA, INDC(NDS)-0833, 2021).", "The remaining notes are on the crystal's structure and ground state.", "r²SCAN puts Cu's and Ag's filled d levels too high, so such a compound's gap is typically 1 to 2 eV too narrow, and can close."], "values": {"sites": {"Cs": {"Vzz_1e21_V_per_m2": -4.98, "asymmetry": 0.0, "Vzz_axis": "along c", "isotope": "133Cs", "quadrupole_coupling_size_MHz": 0.413, "highest_NQR_line_MHz": 0.088}, "Ag": {"Vzz_1e21_V_per_m2": 6.55, "asymmetry": 0.0}, "Ge": {"Vzz_1e21_V_per_m2": 0.111, "asymmetry": 0.0, "isotope": "73Ge", "quadrupole_coupling_size_MHz": 0.525, "highest_NQR_line_MHz": 0.088}, "F": {"Vzz_1e21_V_per_m2": 12.8, "asymmetry": 0.25}}}, "structure": {"cell": {"a": 5.898, "c": 5.989}, "sites": [["Cs", "1a", 0, 0, 0], ["Ag", "1d", "1/3", "2/3", 0.5], ["Ge", "1f", "2/3", "1/3", 0.5], ["F", "6l", 0.4197, 0.0793, 0.6738]], "relaxed_in": "r²SCAN", "starting_structure": "a calculated one from the Alexandria database"}, "ground_state": {"method": "r²SCAN", "program": "dft", "energy_above_hull_meV_per_atom": 23, "magnetic_order": "none"}, "run_times": {"this_property": ["r²SCAN single point with electric field gradients (9 atoms, 7×7×7 k-mesh): 12 s on 4 vCPUs (AMD EPYC)."]}}